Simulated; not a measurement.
{"formula": "Au2SeBr3", "space_group": "P-1", "property": "band gap under pressure", "method": {"name": "r²SCAN+rVV10, from cells of slightly less and more volume with the shape and atoms relaxed, at 0 K", "program": "dft", "known_error": "In our tests of r²SCAN on nine mostly stiff crystals without moments, the gap's dE/d ln V was on average 1.0 eV from the measured one and its dE/dP 7 meV per GPa, though a soft crystal's error per GPa can be many times that."}, "notes": ["Its molecules, chains or layers are only weakly bound to one another, so the modulus, and any slope per GPa, is rough.", "The slopes leave out spin–orbit coupling, which can change them."], "caution": "The crystal's structure or ground state is in some doubt; see the notes after the results.", "values": {"gap_slope_with_pressure_meV_per_GPa": -76.5, "gap_slope_with_log_volume_eV": 1.39, "least_direct_gap_slope_with_log_volume_eV": 1.94, "hydrostatic_bulk_modulus_GPa": 18.2}, "structure": {"cell": {"a": 6.236, "b": 6.872, "c": 8.994, "alpha": 88.01, "beta": 96.29, "gamma": 117.65}, "sites": [["Au", "2i", 0.1013, 0.1598, 0.1252], ["Au", "2i", 0.1197, 0.4923, 0.6969], ["Se", "2i", 0.1483, 0.6639, 0.9425], ["Br", "2i", 0.1176, 0.3376, 0.4407], ["Br", "2i", 0.3685, 0.3272, 0.8074], ["Br", "2i", 0.3622, 0.0041, 0.2413]], "relaxed_in": "r²SCAN+rVV10", "starting_structure": "a calculated one from the Alexandria database"}, "ground_state": {"method": "r²SCAN+rVV10", "program": "dft", "energy_above_hull_meV_per_atom": 30, "band_gap_eV": 0.35, "band_gap_with_spin_orbit_eV": 0.34, "magnetic_order": "none"}, "notes_on_the_results": {"notes": ["With 1% less and more volume (steps of 0.01 in ln V), and the shape and atoms relaxed, the pressure changes by +0.19 and −0.18 GPa, which is a bulk modulus of 18.2 GPa. Each 1% of volume changes a by 0.30%, b by 0.32% and c by 0.17%, and the angles too.", "The r²SCAN+rVV10 gap changes by −15 meV when squeezed and by +13 meV when stretched, so dE/d ln V is 1.39 eV and dE/dP is −76.5 meV per GPa.", "The least direct gap changes by −20 meV when squeezed and by +19 meV when stretched, so its dE/d ln V is 1.94 eV and its dE/dP is −106.5 meV per GPa.", "The remaining notes are on the crystal's structure and ground state.", "In r²SCAN+rVV10, a gap as narrow as this crystal's is often half the real one, or less."]}, "run_times": {"this_property": ["r²SCAN+rVV10 relaxation in a fixed cell, 11 runs (12 atoms, 120 k-points): from 17 s (1 step) to 1.7 min (5 steps) on 16 vCPUs (Intel Xeon), summing to 7.7 min.", "r²SCAN+rVV10 single point with band energies, 3 runs (12 atoms, 75 k-points, bands at 99 k-points): 15 to 18 s each on 16 vCPUs (Intel Xeon), summing to 49 s.", "Together these used 2.3 vCPU-hours."]}}